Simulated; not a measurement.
{"formula": "La2AuAs", "space_group": "Cmcm", "property": "relaxed structure and formation energy", "method": {"name": "r²SCAN+rVV10", "program": "our DFT code"}, "notes": ["A learned potential took the relaxation's first steps, and DFT finished it. No distortion of lower symmetry was looked for, except any that an order of spins or orbitals brings, so the crystal may be unstable against one.", "The values with spin–orbit coupling rest on a further run, with no atom moved. All the others leave it out. In our tests on six compounds, our DFT code and VASP differed by 0.01 eV per atom on average in the coupling's effect on the formation energy.", "The hull is built from a list of measured and predicted phases of these elements, in the same method. Most of those were relaxed by a learned potential and then loosely by DFT, which in a few left the potential's cell as it was.", "In our tests the cohesive energies of 22 transition metals missed by 0.4 eV per atom on average, and a compound carries its elements' errors in proportion.", "The states at the Fermi level are averaged over about 0.1 eV.", "A label such as La1 counts that element's sites, in the structure's order.", "The formation energy is relative to double hcp La, fcc Au and grey As.", "Our list of phases has no other structure of this formula, so none was compared."], "values": {"formation_energy_eV_per_atom": -1.308, "energy_above_hull_meV_per_atom": 44, "cohesive_energy_eV_per_atom": 5.14, "band_gap_eV": 0.0, "states_at_fermi_level_per_eV_per_atom": 0.59, "unenhanced_sommerfeld_coefficient_mJ_per_K2_per_mol_of_atoms": 1.39, "density_g_per_cm3": 7.99, "volume_Å3_per_atom": 28.58, "magnetic_order": "none", "formation_energy_with_spin_orbit_eV_per_atom": -1.323, "band_gap_with_spin_orbit_eV": 0.0, "states_at_fermi_level_with_spin_orbit_per_eV_per_atom": 0.59, "dimensions_of_bonding": 3, "is_polar": false, "nearest_neighbours_Å": {"La–As": 2.98, "Au–Au": 3.02}, "neighbours": {"La1": "1 As at 2.98 Å, 6 Au (4 at 3.12 and 2 at 3.39 Å) and 2 La at 3.97 Å", "La2": "5 As (1 at 3.04 and 4 at 3.05 Å) and 1 Au at 3.60 Å [LaAs₅ square pyramid]", "Au": "2 Au at 3.02 Å and 7 La (4 at 3.12, 2 at 3.39 and 1 at 3.60 Å)", "As": "6 La (1 at 2.98, 1 at 3.04 and 4 at 3.05 Å) [AsLa₆ octahedron, angles 87 to 93°]"}, "lowest_mixture_of_other_formulas": [{"formula": "LaAs", "space_group": "Fm-3m", "share_of_atoms": 0.5, "formation_energy_eV_per_atom": -1.834, "structure_is_from": "the Materials Project"}, {"formula": "LaAu", "space_group": "Cmcm", "share_of_atoms": 0.5, "formation_energy_eV_per_atom": -0.87, "structure_is_from": "the Materials Project"}], "energy_above_that_mixture_meV_per_atom": 44}, "structure": {"cell": {"a": 4.188, "b": 24.567, "c": 4.444}, "sites": [["La", "4c", 0, 0.0668, 0.25], ["La", "4c", 0, 0.3119, 0.25], ["Au", "4c", 0, 0.4584, 0.25], ["As", "4c", 0, 0.1881, 0.25]], "relaxed_in": "r²SCAN+rVV10", "before_relaxation": {"source": "a calculated one from the Alexandria database", "space_group": "Cmcm", "cell": {"a": 4.216, "b": 24.777, "c": 4.457}, "sites": [["La", "4c", 0, 0.0679, 0.25], ["La", "4c", 0, 0.3112, 0.25], ["Au", "4c", 0, 0.458, 0.25], ["As", "4c", 0, 0.1884, 0.25]]}}, "notes_on_the_results": {"notes": ["Through its 1 As, La1 shares corners with 5 La (La–As–La 90 to 180°). Through its 5 As, La2 shares edges with 8 La, and corners with 9 La (La–As–La 90 to 180°). That count leaves out Au.", "No lower state came from starting with parallel or opposed spins."], "on_the_method": {"known_error": "On compounds with a large volume per atom in our tests, it missed measured formation enthalpies by 0.06 eV per atom and volumes by 1.7% on average. Its competing phases and elements may have used any of our builds. Put on one zero, their energies agreed within 0.13 meV per atom in nine of ten, but about one magnetic run in fifty ended in another state."}}, "run_times": {"relaxation_and_ground_state": ["The learned potential PET-MAD, first guess at the structure, which DFT may not use (8 atoms): 14 s on 4 vCPUs (Intel Xeon).", "Our DFT code, r²SCAN+rVV10 single point, 7 runs (8 atoms): from 7 s (160 k-points, light settings) to 28 s (160 k-points, spin-polarised, light settings) on 4 vCPUs (AMD EPYC), summing to 1.9 min.", "Our DFT code, r²SCAN+rVV10 single point, 5 runs: from 12 s (8 atoms, 495 k-points) to 47 s (16 atoms, 144 k-points, spin-polarised, light settings) on 16 vCPUs (AMD EPYC), summing to 2.0 min.", "Our DFT code, r²SCAN+rVV10 relaxation (8 atoms, 243 k-points, 5 steps): 16 s on 16 vCPUs (AMD EPYC).", "Our DFT code, r²SCAN+rVV10 single point with band energies (8 atoms, 200 k-points, bands at 177 k-points): 14 s on 16 vCPUs (AMD EPYC).", "Our DFT code, r²SCAN+rVV10 single point with density of states (8 atoms, 100 k-points, 800-point k-mesh for the density of states): 11 s on 16 vCPUs (AMD EPYC).", "Our DFT code, r²SCAN+rVV10+SOC single point with density of states (8 atoms, 100 k-points, 800-point k-mesh for the density of states): 38 s on 16 vCPUs (AMD EPYC).", "Together these used 62 vCPU-minutes."]}}